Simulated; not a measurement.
{"formula": "Cu2Ta3S6", "space_group": "Cmc2_1", "property": "plasma frequency and Fermi velocity", "method": {"name": "r²SCAN", "program": "The DFT code and BoltzTraP2 26.3.1", "known_error": "In our tests on 28 metals, its plasma frequencies missed the measured ones by 13% in the median and were mostly too high, most of all in the magnets Fe and FeSn, at 1.7 and 2.6 times the measured."}, "notes": ["BoltzTraP2 interpolated the bands from 280 irreducible k-points. The sums over the Fermi surface are at 300 K, without spin–orbit coupling. The plasma frequency is Drude's, unscreened. All electrons are taken to have one mean free path λ, which isn't calculated. Correlations that make electrons heavier are left out."], "structure": {"cell": {"a": 3.361, "b": 17.438, "c": 13.007}, "sites": [["Cu", "4a", 0, 0.0534, 0], ["Cu", "4a", 0, 0.2793, 0.073], ["Ta", "4a", 0, 0.0564, 0.7863], ["Ta", "4a", 0, 0.2784, 0.2868], ["Ta", "4a", 0, 0.3904, 0.7867], ["S", "4a", 0, 0.0547, 0.1683], ["S", "4a", 0, 0.0573, 0.4059], ["S", "4a", 0, 0.2782, 0.9041], ["S", "4a", 0, 0.2805, 0.6665], ["S", "4a", 0, 0.3859, 0.4082], ["S", "4a", 0, 0.3913, 0.1666]], "relaxed_in": "r²SCAN", "starting_structure": "a calculated one from the Materials Project"}, "values": {"plasma_frequency_eV": 2.26, "rms_fermi_velocity_1e5_m_per_s": 3.58, "resistivity_times_mean_free_path_1e-16_ohm_m2": 35.9, "lowest_plasma_frequency_eV": 1.59, "highest_plasma_frequency_eV": 2.74, "resistivity_times_mean_free_path_along_best_axis_1e-16_ohm_m2": 26.1, "resistivity_times_mean_free_path_along_worst_axis_1e-16_ohm_m2": 60.6}, "ground_state": {"method": "r²SCAN", "program": "dft", "energy_above_hull_meV_per_atom": 0, "magnetic_order": "none"}, "notes_on_the_results": {"notes": ["The plasma frequency is 2.74 eV along a, 2.31 along b and 1.59 along c, with a root mean square of 2.26. On their own k-mesh, these sums have 0.27 states per eV and atom at the Fermi level.", "The resistivity times λ is 26.1 × 10⁻¹⁶ Ω m² along a, 34.8 along b and 60.6 along c, with a harmonic mean of 35.9."]}, "run_times": {"this_property": ["r²SCAN single point with band energies, 5 runs (22 atoms, 144 k-points): from 23 s (bands at 54 k-points) to 99 s (bands at 320 k-points) on 16 vCPUs (AMD EPYC), summing to 5.4 min.", "BoltzTraP2, band interpolation and Boltzmann transport, 3 runs (22 atoms, 6 bands): from 3 s (54 irreducible k-points) to 4 s (132 irreducible k-points) on 4 vCPUs (AMD EPYC), summing to 10 s.", "Together these used 88 vCPU-minutes."]}}